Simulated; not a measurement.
{"formula": "CuAuGa4", "space_group": "P4/mmm", "property": "plasma frequency and Fermi velocity", "method": {"name": "r²SCAN", "program": "The DFT code and BoltzTraP2 26.3.1", "known_error": "In our tests on 28 metals, its plasma frequencies missed the measured ones by 13% in the median and were mostly too high, most of all in the magnets Fe and FeSn, at 1.7 and 2.6 times the measured."}, "notes": ["BoltzTraP2 interpolated the bands from 189 irreducible k-points. The sums over the Fermi surface are at 300 K, without spin–orbit coupling. The plasma frequency is Drude's, unscreened. All electrons are taken to have one mean free path λ, which isn't calculated. Correlations that make electrons heavier are left out."], "values": {"plasma_frequency_eV": 7.17, "rms_fermi_velocity_1e5_m_per_s": 10.7, "resistivity_times_mean_free_path_1e-16_ohm_m2": 11.0, "lowest_plasma_frequency_eV": 6.6, "highest_plasma_frequency_eV": 7.44, "resistivity_times_mean_free_path_along_best_axis_1e-16_ohm_m2": 10.3, "resistivity_times_mean_free_path_along_worst_axis_1e-16_ohm_m2": 12.4}, "structure": {"cell": {"a": 4.139, "c": 6.059}, "sites": [["Cu", "1a", 0, 0, 0], ["Au", "1d", 0.5, 0.5, 0.5], ["Ga", "4i", 0, 0.5, 0.2288]], "relaxed_in": "r²SCAN", "starting_structure": "a calculated one from the Alexandria database"}, "ground_state": {"method": "r²SCAN", "program": "dft", "energy_above_hull_meV_per_atom": 2, "magnetic_order": "none"}, "notes_on_the_results": {"notes": ["The plasma frequency is 7.44 eV in the ab plane and 6.60 along c, with a root mean square of 7.17. On their own k-mesh, these sums have 0.30 states per eV and atom at the Fermi level.", "The resistivity times λ is 10.3 × 10⁻¹⁶ Ω m² in the ab plane and 12.4 along c, with a harmonic mean of 11.0."]}, "run_times": {"this_property": ["r²SCAN single point with band energies, 3 runs (6 atoms, 400 k-points): from 11 s (bands at 189 k-points) to 17 s (bands at 320 k-points) on 4 vCPUs (AMD EPYC), summing to 41 s.", "BoltzTraP2, band interpolation and Boltzmann transport, 2 runs (6 atoms, 6 bands): 11 s (84 irreducible k-points) and 11 s (189 irreducible k-points) on 4 vCPUs (AMD EPYC).", "Together these used 4.2 vCPU-minutes."]}}